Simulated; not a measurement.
{"formula": "Y2Pd3PtAl4", "space_group": "P-4m2", "property": "relaxed structure and formation energy", "method": {"name": "r²SCAN", "program": "dft", "known_error": "On alloys and other crystals with few anions or none in our tests, it missed measured formation enthalpies by 0.05 eV per atom and volumes by 1.5% on average. Its competing phases and elements may have used any of our builds. Put on one zero, their energies agreed within 0.13 meV per atom in nine of ten, but about one magnetic run in fifty ended in another state."}, "notes": ["A learned potential took the relaxation's first steps, and DFT finished it. No distortion of lower symmetry was looked for, except any that an order of spins or orbitals brings, so the crystal may be unstable against one.", "The values with spin–orbit coupling rest on a further run, with no atom moved. All the others leave it out.", "The hull is built from a list of measured and predicted phases of these elements, in the same method. Most of those were relaxed by a learned potential and then loosely by DFT, which in a few left the potential's cell as it was.", "In our tests the cohesive energies of 22 transition metals missed by 0.4 eV per atom on average, and a compound carries its elements' errors in proportion.", "The states at the Fermi level are averaged over about 0.1 eV.", "A label such as Pd1 counts that element's sites, in the structure's order.", "The formation energy is relative to hcp Y (ferromagnetic in r²SCAN, unlike the real metal; the moments lower that metal by about 40 meV per Y atom), fcc Pd (ferromagnetic in r²SCAN, unlike the real metal; the moments lower that metal by about 10 meV per Pd atom), fcc Pt and fcc Al.", "Our list of phases has no other structure of this formula, so none was compared."], "structure": {"cell": {"a": 4.253, "c": 10.148}, "sites": [["Y", "2g", 0, 0.5, 0.2464], ["Pd", "1a", 0, 0, 0], ["Pd", "2g", 0, 0.5, 0.6323], ["Pt", "1b", 0.5, 0.5, 0], ["Al", "1c", 0.5, 0.5, 0.5], ["Al", "1d", 0, 0, 0.5], ["Al", "2g", 0, 0.5, 0.8725]], "relaxed_in": "r²SCAN", "before_relaxation": {"source": "a calculated one from the Alexandria database", "space_group": "P-4m2", "cell": {"a": 4.298, "c": 10.123}, "sites": [["Y", "2g", 0, 0.5, 0.2472], ["Pd", "1a", 0, 0, 0], ["Pd", "2g", 0, 0.5, 0.6316], ["Pt", "1b", 0.5, 0.5, 0], ["Al", "1c", 0.5, 0.5, 0.5], ["Al", "1d", 0, 0, 0.5], ["Al", "2g", 0, 0.5, 0.8729]]}}, "values": {"formation_energy_eV_per_atom": -0.965, "energy_above_hull_meV_per_atom": 60, "cohesive_energy_eV_per_atom": 5.02, "band_gap_eV": 0.0, "states_at_fermi_level_per_eV_per_atom": 0.66, "unenhanced_sommerfeld_coefficient_mJ_per_K2_per_mol_of_atoms": 1.55, "density_g_per_cm3": 7.24, "volume_Å3_per_atom": 18.36, "magnetic_order": "none", "formation_energy_with_spin_orbit_eV_per_atom": -0.959, "band_gap_with_spin_orbit_eV": 0.0, "states_at_fermi_level_with_spin_orbit_per_eV_per_atom": 0.67, "dimensions_of_bonding": 3, "is_polar": false, "nearest_neighbours_Å": {"Pd–Al": 2.44, "Pt–Al": 2.49, "Y–Al": 3.24}, "neighbours": {"Y": "8 Al (4 at 3.24 and 4 at 3.34 Å), 6 Pd (4 at 3.25 and 2 at 3.28 Å) and 2 Pt at 3.28 Å", "Pd1": "4 Al at 2.49 Å, 4 Pt at 3.01 Å and 4 Y at 3.28 Å [distorted cuboctahedron]", "Pd2": "5 Al (1 at 2.44 and 4 at 2.52 Å) and 4 Y at 3.25 Å", "Pt": "4 Al at 2.49 Å, 4 Pd at 3.01 Å and 4 Y at 3.28 Å [distorted cuboctahedron]", "Al1 and Al2": "4 Pd at 2.52 Å, 4 Al at 3.01 Å and 4 Y at 3.34 Å [distorted cuboctahedron]", "Al3": "3 Pd (1 at 2.44 and 2 at 2.49 Å), 2 Pt at 2.49 Å and 4 Y at 3.24 Å"}, "lowest_mixture_of_other_formulas": [{"formula": "YPd2Al3", "space_group": "P6/mmm", "share_of_atoms": 0.3, "formation_energy_eV_per_atom": -0.902, "structure_is_by_analogy": true}, {"formula": "YPd3Al2", "space_group": "P6_3/mmc", "share_of_atoms": 0.3, "formation_energy_eV_per_atom": -0.964, "structure_is_from": "OQMD"}, {"formula": "YPtAl", "space_group": "Pnma", "share_of_atoms": 0.3, "formation_energy_eV_per_atom": -1.241, "structure_is_from": "the Materials Project"}, {"formula": "PdAl", "space_group": "P2_13", "share_of_atoms": 0.1, "formation_energy_eV_per_atom": -0.926, "structure_is_from": "the Materials Project"}], "energy_above_that_mixture_meV_per_atom": 60}, "notes_on_the_results": {"notes": ["No lower state came from starting with parallel or opposed spins."]}, "run_times": {"relaxation_and_ground_state": ["The learned potential PET-MAD, first guess at the structure, which DFT may not use (10 atoms): 8 s on 4 vCPUs (Intel Xeon).", "r²SCAN single point, 8 runs (10 atoms): from 5 s (196 k-points, light settings) to 26 s (192 k-points, spin-polarised, light settings) on 4 vCPUs (AMD EPYC), summing to 2.0 min.", "r²SCAN single point, 4 runs (20 atoms, spin-polarised, light settings): from 8 s (98 k-points) to 28 s (96 k-points) on 16 vCPUs (AMD EPYC), summing to 69 s.", "r²SCAN relaxation (10 atoms, 196 k-points, 6 steps): 28 s on 4 vCPUs (AMD EPYC).", "r²SCAN single point with band energies (10 atoms, 256 k-points, bands at 126 k-points): 12 s on 16 vCPUs (AMD EPYC).", "r²SCAN single point with density of states (10 atoms, 147 k-points, 1,176-point k-mesh for the density of states): 19 s on 4 vCPUs (AMD EPYC).", "r²SCAN+SOC single point with density of states (10 atoms, 147 k-points, 1,176-point k-mesh for the density of states): 28 s on 16 vCPUs (AMD EPYC).", "Together these used 41 vCPU-minutes."]}}